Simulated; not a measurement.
{"step": "CH2C(CH2)NH* → CH2C(CH2)N* + H*", "face": "NiSi₂(111)", "about": "Part of a network of reactions for the thermal atomic layer deposition of NiSi2 on itself. The slab was cut from the crystal at rev-vdW-DF2's lattice (a = 5.437 Å), and is 10.9 Å thick, with its lowest 50% of atoms held and Si outermost. In rev-vdW-DF2 it had the lowest surface energy of 18 endings of 9 low-index faces that aren't polar, each in its smallest cell, at chemical potentials midway between those of the film's equilibria with its two neighbouring solids. In rev-vdW-DF2's tests of this slab with Cl, CO and an adatom, a finer k-mesh than the energies' moved an energy of adsorption by up to 0.02 eV (2.5%), a wider cell (where the site was the same) by 0.009 eV (1.1%), and more held layers by 0.01 eV (1.2%), where the percentages are of those energies' mean size.", "method": "Plane-wave PAW DFT in our DFT code. rev-vdW-DF2 made the structures and vibrations, from starts that learned potentials proposed, and r²SCAN+rVV10, optB88-vdW and RPBE are single points on those structures. optB88-vdW is close kin to rev-vdW-DF2, so their agreement shows little, and RPBE has no dispersion, so it binds large fragments too weakly. A star marks what is adsorbed. Each fragment is alone in its cell on a clean face, where a film that grows is crowded and rough. Energies are electronic, with no zero-point energy unless they say so. The slab is Ni36Si72, with its lowest 54 atoms held, in a cell of 1.15 nm² by 27.5 Å, with a dipole correction. Its k-mesh is 2×2 shifted for structures and 3×3 shifted for energies, which are extrapolated from a Gaussian smearing of 0.2 eV. Each energy had a search for lower electronic states. rev-vdW-DF2's also tested for a magnet, and the other methods have spin only where it found one. Wavenumbers are with the slab held still, so by the reduced mass the stretch of a bond to one of its atoms is too low, by up to about half where that atom is much the lighter. Reactants and products are each at their lowest found, and apart, from runs that aren't among those timed here. Atoms count as bonded within 1.22 times the sum of their covalent radii plus 0.1 Å, and hollows of different stacking aren't told apart.", "search": "The learned potential PET-MAD began 18 scans and 40 guesses with the bonds half made, and refined the lowest, which it also tried at 24 other places. Another learned potential climbed from 32 copies of the lowest tops. DFT tried 1 of the lowest paths, and a lower one may exist. Moves between sites and conformers are taken to be faster than the step. One calculator jumped between all these structures, which is the likely cause of any warning on its trajectory's energy.", "known_errors": ["Against 15 barriers of small molecules on Ru, Rh, Ir and NiAl, derived from measurements (three are those of functionals that match molecular beams, one of them RPBE), the mean absolute error was 0.41 eV (46% of the mean size) in rev-vdW-DF2, 0.50 (55%) in r²SCAN+rVV10, 0.35 (39%) in optB88-vdW and 0.16 (18%) in RPBE. On average rev-vdW-DF2 put the 7 from the gas 0.56 eV (77%) too low, the 5 splittings on the surface 0.29 eV (31%) too low and the 3 recombinations 0.28 eV (22%) too high. In rev-vdW-DF2, 29 differences between them of over 0.2 eV (0.87 on average) were 58% off, and 86% had the right sign. So rev-vdW-DF2 missed our pass mark (0.2 eV and 25%, with differences under 50% off and 85% right in sign). RPBE met it. Trends between faces are barely tested. No measured case had a halogen, a precursor or a large ligand, or was on Mo or a silicide.", "A random 162 steps were searched again on PET-MAD alone, about three times as hard and from another seed. In rev-vdW-DF2 its top was over 0.1 eV lower (about 14% of a typical barrier) in 24, and that much higher in 11. Only 10 of the lower ones were converged saddles that lead to the products, and those were at most 0.5 eV lower.", "As a test of the program alone, VASP made r²SCAN+rVV10 single points on the same structures for 1099 steps of smaller fragments without spin. Its barriers differed from our DFT code's by a mean 0.004 eV (0.6% of their mean size), and by at most 0.03."], "outcome": "The top is a saddle that was converged on DFT's forces, with a negative curvature along its mode. DFT relaxations from its two sides gave the structures before and after it. Those could stop at 0.05 eV/Å, so either may be a shelf and no true minimum.", "top_above_the_reactants_eV": {"rev-vdW-DF2": 1.35, "r²SCAN+rVV10": 1.43, "optB88-vdW": 1.39, "RPBE": 1.45, "range": "0.10 eV, 7% of their mean size (0.08 eV without RPBE)"}, "reaction_energy_eV": {"rev-vdW-DF2": 0.43, "r²SCAN+rVV10": 0.38, "optB88-vdW": 0.35, "RPBE": 0.44, "range": "0.09 eV, 23% of their mean size (0.08 eV without RPBE)", "signs": "agree"}, "rates": {"about": "By transition-state theory, at kT/h over the highest in free energy of the top and the two sides, with no tunnelling, diffusion or count of equivalent paths. Where two fragments meet, a constant is per site, and is to be multiplied by both coverages. The adsorbate's atoms vibrate harmonically on a rigid slab, with imaginary modes and those under 50 cm⁻¹ raised to that, which understates the entropy of what is loosely bound.", "°C": [200, 300, 400], "forward": {"rev-vdW-DF2_zero_point_change_to_the_top_eV": -0.21, "rev-vdW-DF2_prefactor_over_the_top_at_300_°C_per_s": "7.8e+12", "log10_rate_constant_per_s": {"rev-vdW-DF2": [0.7, 2.9, 4.4], "r²SCAN+rVV10": [-0.2, 2.2, 3.8], "optB88-vdW": [0.3, 2.5, 4.1], "RPBE": [-0.4, 2.0, 3.7], "range": [1.1, 0.9, 0.7], "range_without_RPBE": [0.9, 0.7, 0.6]}}, "backward": {"rev-vdW-DF2_zero_point_change_to_the_top_eV": -0.07, "rev-vdW-DF2_prefactor_over_the_top_at_300_°C_per_s": "4.7e+12", "log10_rate_constant_per_s": {"rev-vdW-DF2": [3.6, 5.2, 6.4], "r²SCAN+rVV10": [2.2, 4.0, 5.4], "optB88-vdW": [2.4, 4.2, 5.5], "RPBE": [2.6, 4.4, 5.7], "range": [1.4, 1.2, 1.0], "range_without_RPBE": [1.4, 1.2, 1.0]}}}, "in_rev-vdW-DF2": {"apart": {"CH2C(CH2)NH*": "C to 1 Si (×2); N to 1 Si", "CH2C(CH2)N*": "C to 1 Si (×2); N to 1 Si", "H*": "H to 1 Si"}, "along_the_path": {"before": {"eV_against_the_top_on_the_structures_mesh": -1.35, "parting_N8–H9_Å": 1.03, "bonded": "C to 1 Si (×2); N to 1 Si"}, "top": {"eV_against_the_top_on_the_structures_mesh": 0.0, "parting_N8–H9_Å": 1.66, "bonded": "C to 1 Si (×2); N to 1 Si; H to 1 Ni"}, "after": {"eV_against_the_top_on_the_structures_mesh": -0.46, "parting_N8–H9_Å": 2.84, "bonded": "C to 1 Si (×2); N to 1 Si; H to 1 Ni and 1 Si"}}, "at_the_top": {"bonds_to_the_slab_Å": {"C1–Si(s)": [2.0], "C5–Si(s)": [1.99], "N8–Si(s)": [1.79], "H9–Ni(s)": [1.68]}, "own_bonds_Å": {"C1–H2": 1.1, "C1–H3": 1.1, "C1–C4": 1.5, "C4–C5": 1.49, "C5–H6": 1.1, "C5–H7": 1.1, "C4–N8": 1.32}, "bader_charge_e": -1.77, "bader_charges_e": {"C1": -0.54, "H2": 0.03, "H3": 0.04, "C4": 0.56, "C5": -0.54, "H6": 0.05, "H7": 0.03, "N8": -1.42, "H9": 0.01}, "work_function_eV": {"clean": 4.74, "with_it": 4.36}, "d_band_centre_of_the_bonded_atoms_when_clean_eV": -2.67, "largest_move_of_a_slab_atom_Å": 0.19, "wavenumbers_cm-1": "1073i 147 175 201 387 390 420 457 546 690 729 751 800 855 968 1023 1034 1085 1088 1191 1387 1388 1407 2966 2975 3032 3045", "structure_Å": "C1 0.00 0.00 1.89; H2 0.77 -0.47 2.52; H3 -1.00 -0.27 2.26; C4 0.19 1.48 1.84; C5 1.57 2.02 1.93; H6 1.61 3.01 2.39; H7 2.30 1.33 2.39; N8 -0.76 2.35 1.54; H9 -0.09 3.69 0.82; Si(s) 0.15 -0.84 0.08; Si(s) 2.08 2.28 0.02; Si(s) -1.77 2.25 0.06; Ni(s) 0.17 3.46 -0.82"}}, "run_times": ["a search for a fragment's poses with the learned potential PET-MAD (117 atoms): 632 s on 16 vCPUs (AMD EPYC).", "a search for a step's saddles with the learned potential PET-MAD (117 atoms): 1,302 s on 16 vCPUs (Intel Xeon).", "rev-vdW-DF2 search for a saddle and its ends in our DFT code, with the learned potential PET-MAD choosing the steps (117 atoms): 505 s on 16 vCPUs (AMD EPYC).", "rev-vdW-DF2 relaxation of a slab in our DFT code (108 atoms): 33 s on 16 vCPUs (AMD EPYC).", "rev-vdW-DF2 single point on a slab in our DFT code, with a search for lower electronic states, 3 runs (108 to 117 atoms): 26 to 431 s each on 16 vCPUs (AMD EPYC, Intel Xeon).", "r²SCAN+rVV10 single point on a slab in our DFT code, with a search for lower electronic states, 2 runs (108 to 117 atoms): 128 to 262 s each on 16 vCPUs (AMD EPYC, Intel Xeon).", "optB88-vdW single point on a slab in our DFT code, with a search for lower electronic states, 2 runs (108 to 117 atoms): 47 to 52 s each on 16 vCPUs (AMD EPYC).", "RPBE single point on a slab in our DFT code, with a search for lower electronic states, 2 runs (108 to 117 atoms): 45 to 59 s each on 16 vCPUs (AMD EPYC, Intel Xeon).", "searches for saddles and their ends with a learned potential, and not DFT (117 atoms): 15 s on one shared H100.", "rev-vdW-DF2 force constants of an adsorbate by finite differences in our DFT code, 2 runs (117 atoms): 377 to 1,163 s each on 16 vCPUs (AMD EPYC, Intel Xeon)."]}